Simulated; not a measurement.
{"formula": "Zr2Ga3", "space_group": "Fdd2", "property": "surface energy and work function", "of": {"face": "(1 1 1)", "terminations": ["Ga, with Ga at 0.32 Å and Zr at 0.58 Å beneath it as cut", "ZrGa, with Zr at 0.69 Å beneath it as cut"]}, "method": {"name": "r²SCAN on a slab", "program": "dft", "known_error": "In our r²SCAN tests, work functions were 0.2 eV too low on average and up to 0.7 (37 faces of 16 crystals), and five elements' mean surface energies within 21% of measurement; compounds' are untested."}, "notes": ["The surface stress is rough: in our test on one face of a metal, it went from 0.8 to 1.9 N/m with the mesh and the thickness.", "The slab's two sides differ, so its energy and stress are their means, and any pair of numbers is in the order of the terminations.", "The slab is bare and stoichiometric. A learned potential (PET-OMat) chose its cut and starting positions, from which r²SCAN relaxed it, with its middle held. A reconstruction may have been missed, and no other thickness was tried."], "values": {"mean_surface_energy_J_per_m2": 1.77, "work_function_eV": [4.23, 4.07], "mean_tensile_surface_stress_averaged_over_directions_N_per_m": 1.6, "outer_atoms_move_out_from_slab_middle_A": [{"Ga": -0.24}, {"Zr": -0.2, "Ga": 0.0}]}, "structure": {"cell": {"a": 9.459, "b": 13.804, "c": 5.497}, "sites": [["Zr", "16b", 0.0714, 0.198, 0], ["Ga", "8a", 0, 0, 0.1412], ["Ga", "16b", 0.0703, 0.1169, 0.5093]], "relaxed_in": "r²SCAN", "starting_structure": "a calculated one from the Materials Project", "slab": {"atoms": 30, "thickness_A": 13.5, "surface_cell": {"a": 5.47, "b": 7.43, "gamma": 100.7}}}, "ground_state": {"method": "r²SCAN", "program": "dft", "energy_above_hull_meV_per_atom": 0, "magnetic_order": "none"}, "notes_on_the_results": {"notes": ["The cut breaks 30.1 Zr–Ga (2.83 to 3.18 Å), 10.0 Ga–Ga (2.59 to 2.74 Å) and 7.5 Zr–Zr (3.38 to 3.40 Å) bonds per nm², for the two new faces together.", "Another cut of this face gives 1.84 J/m², as the mean of its two sides."]}, "run_times": {"this_property": ["The learned potential PET-OMat, first guess at the structure, which DFT may not use (10 atoms): 8 s on 4 vCPUs (Intel Xeon).", "The learned potential PET-OMat, screening and relaxations of candidate slabs, 3 runs (at most 112 atoms): from 43 s (1 face) to 5.0 min (12 faces) on 16 vCPUs (AMD EPYC), summing to 6.7 min.", "r²SCAN relaxation in a fixed cell, 5 runs (cell with vacuum): from 39 s (20 atoms, 49 k-points, 5 steps) to 79 s (30 atoms, 35 k-points, 5 steps) on 16 vCPUs (AMD EPYC), summing to 5.0 min.", "r²SCAN single point, 9 runs: from 19 s (10 atoms, 10×10×10 k-mesh) to 98 s (30 atoms, 80 k-points, cell with vacuum) on 16 vCPUs (AMD EPYC), summing to 7.8 min.", "Together these used 5.2 vCPU-hours.", "These runs were for 5 cuts of its faces together."]}}